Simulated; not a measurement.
{"formula": "BaSb2S4", "space_group": "P2_1/c", "property": "electronic permittivity and Born charges", "method": {"name": "HSE06 perturbation theory, with the ions held, on the structure from r²SCAN+rVV10", "program": "dft", "known_error": "In our tests of HSE06 on 19 crystals without moments, the electronic permittivity was typically 2% from the measured one, and at worst 35% too low."}, "notes": ["The indices and the reflectance, at normal incidence, hold well below the gap and above the vibrations, and the polarisability is by Clausius and Mossotti's relation. A single permittivity is a mean over directions, and the single index and the reflectance follow from the mean electronic permittivity. The principal indices are listed lowest first, and the birefringence is their spread.", "Tensors have x along a and y in the plane of a and b, and a Born tensor is that of the atom at its site's listed position, with a row for each direction of the field. An element's sites are numbered in the structure's order.", "The structure's stability wasn't tested in HSE06.", "The values leave out spin–orbit coupling.", "The remaining notes are on the crystal's structure and ground state.", "The gap in r²SCAN+rVV10 is typically 20 to 30% too narrow, by our tests."], "caution": "Some of these results are doubtful; see the notes after them.", "structure": {"cell": {"a": 8.977, "b": 8.211, "c": 20.525, "beta": 100.95}, "sites": [["Ba", "4e", 0.0183, 0.0529, 0.2981], ["Ba", "4e", 0.4778, 0.5428, 0.1912], ["Sb", "4e", 0.0757, 0.7031, 0.9693], ["Sb", "4e", 0.1991, 0.5237, 0.6241], ["Sb", "4e", 0.3464, 0.0023, 0.886], ["Sb", "4e", 0.3546, 0.1553, 0.504], ["S", "4e", 0.0037, 0.1633, 0.1517], ["S", "4e", 0.1302, 0.0052, 0.5739], ["S", "4e", 0.156, 0.1525, 0.9634], ["S", "4e", 0.2438, 0.6756, 0.7291], ["S", "4e", 0.2686, 0.1548, 0.7839], ["S", "4e", 0.278, 0.5559, 0.9152], ["S", "4e", 0.4227, 0.1543, 0.1536], ["S", "4e", 0.4626, 0.7066, 0.5604]], "relaxed_in": "r²SCAN+rVV10", "starting_structure": "a measured one from the Crystallography Open Database"}, "values": {"electronic_permittivity": 7.37, "refractive_index": 2.72, "principal_refractive_indices": [2.549, 2.653, 2.93], "birefringence": 0.38, "reflectance_below_the_gap": 0.213, "electronic_polarisability_Å3_per_formula_unit": 30.1, "electronic_permittivity_tensor": [[8.37, 0, -0.63], [0, 7.04, 0], [-0.63, 0, 6.71]], "born_charges_e": [{"site": "Ba1", "mean": 2.93, "tensor": [[2.45, 0.32, -0.44], [0.08, 2.55, -0.27], [-0.14, 0, 3.8]]}, {"site": "Ba2", "mean": 3.04, "tensor": [[2.66, 0.22, -0.4], [0.1, 2.92, 0.04], [0.06, -0.25, 3.54]]}, {"site": "Sb1", "mean": 4.43, "tensor": [[4.97, -1.31, -0.41], [-0.93, 4.56, -1.64], [-0.95, -0.92, 3.77]]}, {"site": "Sb2", "mean": 3.05, "tensor": [[4.27, -0.01, -0.32], [0.93, 2.52, 0.46], [0.01, 1.09, 2.35]]}, {"site": "Sb3", "mean": 3.81, "tensor": [[5.11, -1.15, -1.08], [-0.85, 2.94, 1.0], [-0.71, 0.46, 3.38]]}, {"site": "Sb4", "mean": 3.26, "tensor": [[3.91, 1.14, -0.14], [0.8, 3.75, 0.61], [-0.77, -0.09, 2.12]]}, {"site": "S1", "mean": -2.94, "tensor": [[-2.87, 1.24, 0.2], [0.91, -2.89, 1.06], [-0.06, 0.78, -3.06]]}, {"site": "S2", "mean": -2.6, "tensor": [[-2.75, -0.16, -0.09], [-0.03, -2.69, -0.36], [0.51, -0.29, -2.36]]}, {"site": "S3", "mean": -2.74, "tensor": [[-3.86, 0.52, 1.16], [0.37, -2.39, -1.11], [1.13, -0.66, -1.97]]}, {"site": "S4", "mean": -2.31, "tensor": [[-1.76, 0.12, 0.34], [-0.1, -2.22, -0.76], [-0.02, -0.63, -2.95]]}, {"site": "S5", "mean": -2.07, "tensor": [[-1.63, 0.13, -0.02], [-0.09, -1.88, 0.12], [-0.15, 0.54, -2.7]]}, {"site": "S6", "mean": -2.7, "tensor": [[-3.34, 1.52, 0.41], [1.08, -2.61, 0.73], [0.36, -0.06, -2.15]]}, {"site": "S7", "mean": -2.67, "tensor": [[-3.97, -0.24, -0.11], [0.54, -2.16, -0.1], [0.41, 0, -1.89]]}, {"site": "S8", "mean": -2.49, "tensor": [[-3.19, -0.24, 0.92], [-0.38, -2.39, 0.92], [0.33, 0.95, -1.89]]}]}, "ground_state": {"method": "r²SCAN+rVV10", "program": "dft", "energy_above_hull_meV_per_atom": 0, "magnetic_order": "none"}, "notes_on_the_results": {"notes": ["Those differ slightly, which adds to the error of any difference between the runs, and can by itself fail a check.", "The field's first k-mesh was too coarse, so HSE06's response is from a finer one."]}, "run_times": {"this_property": ["HSE06 single point (56 atoms, 4 k-points): 2.0 min on 16 vCPUs (Intel Xeon).", "HSE06 DFPT permittivity and Born charges with their ground state (56 atoms, 4 k-points): 93 min on 32 vCPUs (Intel Xeon).", "r²SCAN DFPT permittivity and Born charges with their ground state (56 atoms, 4 k-points): 16 min on 16 vCPUs (Intel Xeon).", "r²SCAN DFPT permittivity and Born charges with their ground state (56 atoms, 12 k-points, further k-points of its own for the field's response): 4.1 min on 16 vCPUs (Intel Xeon).", "HSE06 DFPT permittivity and Born charges with their ground state (56 atoms, 18 k-points, further k-points of its own for the field's response): 32 min on 32 vCPUs (Intel Xeon).", "Together these used 73 vCPU-hours."]}}